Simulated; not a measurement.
{"formula": "BaHfN2", "space_group": "P4/nmm", "property": "relaxed structure and formation energy", "method": {"name": "r²SCAN", "program": "dft", "known_error": "On compounds other than oxides and halides in our tests, it missed measured formation enthalpies by 0.06 eV per atom and volumes by 1.6% on average. Its competing phases and elements may have used one too. Put on one zero, their energies agreed within 0.13 meV per atom in nine of ten, but about one magnetic run in fifty ended in another state."}, "notes": ["A learned potential took the relaxation's first steps, and DFT finished it. No distortion of lower symmetry was looked for, except any that an order of spins or orbitals brings, so the crystal may be unstable against one.", "The values with spin–orbit coupling rest on a further run, with no atom moved. All the others leave it out.", "The hull is built from a list of measured and predicted phases of these elements, in the same method. Most of those were relaxed by a learned potential and then loosely by DFT, which in a few left the potential's cell as it was.", "In our tests the cohesive energies of 22 transition metals missed by 0.4 eV per atom on average, and a compound carries its elements' errors in proportion.", "A label such as N1 counts that element's sites, in the structure's order.", "The formation energy is relative to bcc Ba, hcp Hf and N₂ molecules.", "The gap in r²SCAN is typically 20 to 30% too narrow, by our tests."], "values": {"formation_energy_eV_per_atom": -1.575, "energy_above_hull_meV_per_atom": 0, "cohesive_energy_eV_per_atom": 6.07, "band_gap_eV": 1.67, "gap_is_direct": false, "least_direct_gap_eV": 1.7, "density_g_per_cm3": 7.97, "volume_Å3_per_atom": 17.92, "magnetic_order": "none", "formation_energy_with_spin_orbit_eV_per_atom": -1.574, "band_gap_with_spin_orbit_eV": 1.6, "least_direct_gap_with_spin_orbit_eV": 1.6, "dimensions_of_bonding": 3, "is_polar": false, "nearest_neighbours_Å": {"Hf–N": 1.98, "Ba–N": 2.77}, "neighbours": {"Ba": "5 N (1 at 2.77 and 4 at 2.93 Å) [BaN₅ square pyramid; 4 more N at 3.58 Å]", "Hf": "5 N (1 at 1.98 and 4 at 2.19 Å) and 4 Hf at 3.26 Å [HfN₅ square pyramid]", "N1": "4 Hf at 2.19 Å", "N2": "1 Hf at 1.98 Å and 5 Ba (1 at 2.77 and 4 at 2.93 Å)"}, "shortest_distances_of_other_pairs_Å": {"Ba–Hf": 3.64, "Ba–Ba": 3.87}, "lowest_mixture_of_other_formulas": [{"formula": "Ba5Hf2N6", "space_group": "P-1", "share_of_atoms": 0.542, "formation_energy_eV_per_atom": -1.216, "structure_is_by_analogy": true}, {"formula": "BaHf4N6", "space_group": "Cmcm", "share_of_atoms": 0.458, "formation_energy_eV_per_atom": -1.749, "structure_is_from": "Alexandria"}], "energy_above_that_mixture_meV_per_atom": -115}, "measured": ["Measured: band gap 2.17 eV (polycrystal, optical absorption edge).", "Measured: smallest direct gap 2.18 eV (298 K, diffuse reflectance)."], "structure": {"origin_choice": 2, "cell": {"a": 4.132, "c": 8.394}, "sites": [["Ba", "2c", 0.25, 0.25, 0.3486], ["Hf", "2c", 0.25, 0.25, 0.9145], ["N", "2a", 0.75, 0.25, 0], ["N", "2c", 0.25, 0.25, 0.679]], "relaxed_in": "r²SCAN", "before_relaxation": {"source": "a calculated one from the Materials Project", "space_group": "P4/nmm", "origin_choice": 2, "cell": {"a": 4.132, "c": 8.428}, "sites": [["Ba", "2c", 0.25, 0.25, 0.3477], ["Hf", "2c", 0.25, 0.25, 0.9154], ["N", "2a", 0.75, 0.25, 0], ["N", "2c", 0.25, 0.25, 0.681]]}}, "notes_on_the_results": {"notes": ["Through its 5 N, Ba shares edges with 8 Ba, and corners with 4 Ba (Ba–N–Ba 171°) and 5 Hf. Through its 5 N, Hf shares edges with 4 Hf, and corners with 5 Ba and 4 Hf (Hf–N–Hf 142°).", "Learned potentials relaxed some other structures of this formula and put them higher, and DFT didn't calculate them. The nearest is in space group Pnma, and is estimated to lie about 170 meV per atom higher.", "The relaxed crystal is itself among the listed phases, one from the Materials Project, and the Materials Project or the COD lists a sample in its space group.", "No moments survive from a start with parallel spins.", "The band gap is indirect, from A to Γ. The least direct gap lies at Z."]}, "run_times": {"relaxation_and_ground_state": ["r²SCAN single point, 3 runs (8 atoms): from 5 s (75 k-points) to 9 s (294 k-points) on 4 vCPUs, summing to 22 s.", "r²SCAN relaxation (8 atoms, 64 k-points, 6 steps): 7 s on 4 vCPUs (AMD EPYC 9R05).", "r²SCAN single point with band energies, 6 runs (8 atoms, 64 k-points): from 3 s to 13 s (both of those: bands at 6 k-points) on 4 vCPUs, summing to 45 s.", "r²SCAN+SOC single point with band energies (8 atoms, 75 k-points, bands at 10 k-points): 11 s on 4 vCPUs (Intel Xeon 6975P-C).", "Together these used 5.7 vCPU-minutes."]}}